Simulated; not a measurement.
{"formula": "NiSe2", "space_group": "Pa-3", "property": "sound speeds, the Debye temperature, and rough estimates of the thermal conductivity", "method": {"name": "Christoffel's equation for sound, starting from the crystal as relaxed in revPBE+D3", "program": "dft", "run_in": "revPBE+D3", "by_quantity": ["Debye temperature, longitudinal speed of sound, transverse speed of sound: revPBE+D3, from the elastic constants"], "in_general": "The elastic constants, from strained cells in the ground state's own method, give the speeds and the Debye temperature. Cahill's model gives the conductivity of a glass, and Slack's formula a rough one for the crystal, with no scattering calculated and the anharmonicity guessed from Poisson's ratio. In our test on 51 measured crystals, with r²SCAN's elastic constants, Slack's was typically off by a factor of 2.6, either way. The ground state's own program gives the stresses. Our own scripts fit the elastic constants to them, and apply the published formulas."}, "caution": "Some of these results are doubtful; see the notes after them.", "structure": {"cell": {"a": 5.82}, "sites": [["Ni", "4a", 0, 0, 0], ["Se", "8c", 0.3734, 0.3734, 0.3734]], "relaxed_in": "revPBE+D3", "starting_structure": "a measured one from the Crystallography Open Database"}, "values": {"longitudinal_sound_speed_of_a_polycrystal_in_km/s": 4.91, "shear_sound_speed_of_a_polycrystal_in_km/s": 2.62, "Debye_mean_of_the_sound_speeds_in_km/s": 2.92, "highest_sound_speed_in_any_direction_in_km/s": 4.98, "lowest_sound_speed_in_any_direction_in_km/s": 2.55, "acoustic_impedance_of_a_polycrystal_in_MRayl": 35.8, "Debye_temperature_from_the_elastic_constants_in_K": 342, "least_lattice_thermal_conductivity_at_300_K_by_Cahill's_model_in_W/(m_K)": 0.8, "lattice_thermal_conductivity_at_300_K_by_Slack's_formula_in_W/(m_K)": null}, "notes_on_the_results": {"notes": ["Sound, from the elastic constants by the DFT code's revPBE+D3: in a polycrystal 4.91 km/s lengthwise and 2.62 in shear, from a bulk modulus of 109 GPa, a shear modulus of 50.0 GPa and a density of 7.30 g/cm³. Its acoustic impedance is 35.8 MRayl.", "The three waves' speeds in km/s are 4.98, 2.55 and 2.55 along a. Over all directions they range from 2.55 to 4.98.", "Debye temperature: 342 K, from a mean speed of 2.92 km/s, which is over the single crystal's directions and weights the slowest waves most.", "Cahill's model gives 0.80 W/(m K) at 300 K for the conductivity that its lattice would have as a glass, which is roughly the least that it could have.", "In revPBE+D3 it is a metal, whose electrons carry and scatter heat, so Slack's estimate is left out."], "on_the_method": {"caveats": ["D3's coefficients change steeply with this crystal's size, which may have given it a false cell, energy, modulus or magnetic order."]}}, "run_times": {"this_calculation": ["revPBE+D3 relaxation in a fixed cell for the elastic constants, 2 runs (12 atoms, 12×12×12 k-mesh, 4 steps): 1.7 to 4.2 min each on 16 vCPUs."]}}